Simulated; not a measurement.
{"material": "Sn(100) on NiSi₂(110) (fluorite structure)", "family": "metal films on silicides and a germanide", "design": {"metal": "Sn(100)", "substrate": "NiSi2(110)"}, "interface": "Sn(100) on NiSi₂(110) (fluorite structure)", "metal_structure": "β-tin", "model": "A clean film on a clean face, at 0 K. It is strained to a common cell with at least six of its atoms to a layer, and never to a smaller one or a multiple of that, even where the two lattices match, so it usually meets the face at many different sites. The work of adhesion is the work to part them, or twice the metal's surface energy if that is less. The contact angle follows from it by the Young–Dupré equation.", "method": "r²SCAN+rVV10 with PAW at 450 eV, in the DFT code. The learned potential PET-MAD searched for the face's reconstruction and the film's placing, and DFT relaxed the lowest that it found, with the ceramic's lower half held and the film's outer layers rigid. There is no dipole correction. Each material's crystal and surface energy, and an insulator's band edges, were calculated once beforehand, and aren't among this design's timed runs.", "check_against_measurements": {"summary": "No measurement of wetting was found for these crystals, so the values are unchecked. On insulating oxides and halides, the same method's changes were 0.73 J/m² off, against 0.84 for predicting none.", "properties": {}}, "known_limit": "The work to part is the strained film's, while the metal's surface energy is the unstrained one. The contact angle, the cap on the work of adhesion and any interface energy therefore mix the two, and may be biased where the strain changes the film's area by over 5%, as it does in this cell. The size of that bias wasn't calculated.", "work_of_adhesion_J_per_m2": 1.19, "work_to_part_J_per_m2": 1.34, "work_to_part_before_sides_relax_J_per_m2": 1.55, "work_to_part_by_PET_MAD_J_per_m2": 0.83, "given_back_as_sides_relax_J_per_m2": {"film": 0.14, "ceramic": 0.07}, "contact_angle_degrees": 0, "metal_surface_energy_J_per_m2": 0.59, "ceramic_surface_energy_mean_of_both_faces_J_per_m2": 1.48, "first_layer_above_highest_ceramic_atom_angstrom": 2.57, "first_layer_to_nearest_ceramic_atom": {"Sn–Ni": {"least_angstrom": 2.65, "mean_angstrom": 3.26, "film_atoms": 12, "film_atoms_near_the_least": 6, "near_means_within_angstrom": 0.35}, "Sn–Si": {"least_angstrom": 2.74, "mean_angstrom": 2.94, "film_atoms": 12, "film_atoms_near_the_least": 10, "near_means_within_angstrom": 0.35}}, "in_the_top_angstrom_of_a_cell_of_the_bare_face": "2 Si and 1 Ni", "area_angstrom2": 102.2, "film_principal_strains": [-0.0162, -0.0648], "angle_as_laid_between_film_shortest_in_plane_bond_and_face_shortest_repeat_degrees": 38.9, "k_mesh": [3, 3, 1], "crystals": ["NiSi₂ is indexed in Fm-3m, with a = 5.376 Å, as DFT relaxed it. It started from the Crystallography Open Database's entry 1537763, which PET-MAD relaxed first."], "structure_relaxed_by_PET_MAD": {"cell_angstrom": [[-7.603, 5.376, 0.0], [-3.802, -10.752, 0.0], [0.0, 0.0, 30.376]], "elements": ["Ni", "Ni", "Ni", "Ni", "Ni", "Si", "Si", "Si", "Si", "Si", "Si", "Si", "Si", "Si", "Si", "Ni", "Ni", "Ni", "Ni", "Ni", "Si", "Si", "Si", "Si", "Si", "Si", "Si", "Si", "Si", "Si", "Ni", "Ni", "Ni", "Ni", "Ni", "Si", "Si", "Si", "Si", "Si", "Si", "Si", "Si", "Si", "Si", "Ni", "Ni", "Ni", "Ni", "Ni", "Si", "Si", "Si", "Si", "Si", "Si", "Si", "Si", "Si", "Si", "Ni", "Ni", "Ni", "Ni", "Ni", "Si", "Si", "Si", "Si", "Si", "Si", "Si", "Si", "Si", "Si", "Sn", "Sn", "Sn", "Sn", "Sn", "Sn", "Sn", "Sn", "Sn", "Sn", "Sn", "Sn", "Sn", "Sn", "Sn", "Sn", "Sn", "Sn", "Sn", "Sn", "Sn", "Sn", "Sn", "Sn", "Sn", "Sn", "Sn", "Sn", "Sn", "Sn", "Sn", "Sn", "Sn", "Sn", "Sn", "Sn", "Sn", "Sn", "Sn", "Sn", "Sn", "Sn", "Sn", "Sn", "Sn", "Sn", "Sn", "Sn"], "positions_angstrom": [[-5.705, -2.689, 5.594], [-5.705, 2.687, 5.594], [-1.903, -2.689, 5.594], [-5.705, -8.065, 5.594], [-9.506, -2.689, 5.594], [-7.606, -4.118, 5.5], [-7.606, 1.258, 5.5], [-3.804, -4.118, 5.5], [-3.804, 1.258, 5.5], [-3.804, -9.494, 5.5], [-7.606, -1.26, 5.5], [-7.606, 4.116, 5.5], [-3.804, -1.26, 5.5], [-7.606, -6.637, 5.5], [-3.804, -6.637, 5.5], [-7.602, -5.376, 7.509], [-7.602, -0.0, 7.509], [-3.801, -5.376, 7.509], [-3.801, -0.0, 7.509], [-11.404, -5.376, 7.509], [-5.702, -1.345, 7.402], [-5.702, 4.031, 7.402], [-1.9, -1.345, 7.402], [-5.702, -6.722, 7.402], [-9.504, -1.345, 7.402], [-5.702, -4.031, 7.402], [-5.702, 1.345, 7.402], [-1.901, -4.031, 7.402], [-5.702, -9.408, 7.402], [-9.504, -4.031, 7.402], [-5.702, -2.688, 9.35], [-5.702, 2.688, 9.35], [-1.901, -2.688, 9.35], [-5.702, -8.064, 9.35], [-9.504, -2.688, 9.35], [-7.603, -4.032, 9.35], [-7.603, 1.344, 9.35], [-3.802, -4.032, 9.35], [-3.802, 1.344, 9.35], [-3.802, -9.408, 9.35], [-7.603, -1.344, 9.35], [-7.603, 4.032, 9.35], [-3.802, -1.344, 9.35], [-7.603, -6.72, 9.35], [-3.802, -6.72, 9.35], [-7.602, -5.371, 11.217], [-7.605, -0.002, 11.278], [-3.792, -5.382, 11.212], [-3.806, 0.008, 11.213], [-0.005, -0.014, 11.223], [-5.704, -1.363, 11.29], [-5.696, 4.025, 11.279], [-1.912, -1.338, 11.257], [-5.692, -6.722, 11.272], [-9.496, -1.36, 11.285], [-5.688, -4.048, 11.245], [-5.711, 1.351, 11.28], [-1.893, -4.01, 11.287], [-5.704, -9.391, 11.274], [-9.512, -4.037, 11.26], [-5.671, -2.767, 13.092], [-5.621, 2.689, 13.121], [-1.932, -2.622, 13.111], [-5.685, -8.033, 13.144], [-9.571, -2.724, 13.112], [-7.629, -4.039, 13.158], [-7.592, 1.37, 13.234], [-3.741, -4.088, 13.19], [-3.792, 1.292, 13.178], [-3.826, -9.463, 13.162], [-7.611, -1.382, 13.225], [-7.565, 4.045, 13.202], [-3.856, -1.285, 13.197], [-7.585, -6.671, 13.166], [-3.764, -6.637, 13.204], [-12.316, 4.895, 15.928], [-12.935, -1.418, 15.702], [-9.816, 3.15, 15.718], [-10.222, -3.17, 15.741], [-14.981, 6.671, 15.992], [-15.453, 0.265, 15.791], [-12.92, 1.882, 15.671], [-9.67, 6.504, 15.476], [-10.366, 0.126, 15.92], [-7.205, 4.659, 15.934], [-15.314, 3.779, 16.01], [-12.409, 8.081, 15.825], [-15.126, 3.513, 19.003], [-11.984, 7.992, 18.934], [-12.616, 1.721, 18.915], [-9.442, 6.217, 18.941], [-10.089, -0.079, 18.962], [-6.904, 4.409, 18.972], [-12.512, 5.028, 18.972], [-13.154, -1.27, 18.926], [-9.986, 3.232, 18.924], [-10.605, -3.052, 18.918], [-7.473, 1.439, 18.998], [-15.677, 0.534, 18.94], [-12.086, 4.714, 21.942], [-12.72, -1.558, 21.942], [-9.552, 2.922, 21.942], [-10.186, -3.35, 21.942], [-14.621, 6.506, 21.942], [-15.254, 0.234, 21.942], [-13.037, 2.026, 21.942], [-9.869, 6.506, 21.942], [-10.502, 0.234, 21.942], [-7.334, 4.714, 21.942], [-15.571, 3.818, 21.942], [-12.403, 8.298, 21.942], [-14.938, 3.37, 24.876], [-11.77, 7.85, 24.876], [-12.403, 1.578, 24.876], [-9.235, 6.058, 24.876], [-9.869, -0.214, 24.876], [-6.701, 4.266, 24.876], [-12.72, 5.162, 24.876], [-13.354, -1.11, 24.876], [-10.186, 3.37, 24.876], [-10.819, -2.903, 24.876], [-7.651, 1.578, 24.876], [-15.888, 0.682, 24.876]]}, "structure_relaxed_by_DFT": {"cell_angstrom": [[-7.603, 5.376, 0.0], [-3.802, -10.752, 0.0], [0.0, 0.0, 30.376]], "elements": ["Ni", "Ni", "Ni", "Ni", "Ni", "Si", "Si", "Si", "Si", "Si", "Si", "Si", "Si", "Si", "Si", "Ni", "Ni", "Ni", "Ni", "Ni", "Si", "Si", "Si", "Si", "Si", "Si", "Si", "Si", "Si", "Si", "Ni", "Ni", "Ni", "Ni", "Ni", "Si", "Si", "Si", "Si", "Si", "Si", "Si", "Si", "Si", "Si", "Ni", "Ni", "Ni", "Ni", "Ni", "Si", "Si", "Si", "Si", "Si", "Si", "Si", "Si", "Si", "Si", "Ni", "Ni", "Ni", "Ni", "Ni", "Si", "Si", "Si", "Si", "Si", "Si", "Si", "Si", "Si", "Si", "Sn", "Sn", "Sn", "Sn", "Sn", "Sn", "Sn", "Sn", "Sn", "Sn", "Sn", "Sn", "Sn", "Sn", "Sn", "Sn", "Sn", "Sn", "Sn", "Sn", "Sn", "Sn", "Sn", "Sn", "Sn", "Sn", "Sn", "Sn", "Sn", "Sn", "Sn", "Sn", "Sn", "Sn", "Sn", "Sn", "Sn", "Sn", "Sn", "Sn", "Sn", "Sn", "Sn", "Sn", "Sn", "Sn", "Sn", "Sn"], "positions_angstrom": [[-5.705, -2.689, 5.594], [-5.705, 2.687, 5.594], [-1.903, -2.689, 5.594], [-5.705, -8.065, 5.594], [-9.506, -2.689, 5.594], [-7.606, -4.118, 5.5], [-7.606, 1.258, 5.5], [-3.804, -4.118, 5.5], [-3.804, 1.258, 5.5], [-3.804, -9.494, 5.5], [-7.606, -1.26, 5.5], [-7.606, 4.116, 5.5], [-3.804, -1.26, 5.5], [-7.606, -6.637, 5.5], [-3.804, -6.637, 5.5], [-7.602, -5.376, 7.509], [-7.602, -0.0, 7.509], [-3.801, -5.376, 7.509], [-3.801, -0.0, 7.509], [-11.404, -5.376, 7.509], [-5.702, -1.345, 7.402], [-5.702, 4.031, 7.402], [-1.9, -1.345, 7.402], [-5.702, -6.722, 7.402], [-9.504, -1.345, 7.402], [-5.702, -4.031, 7.402], [-5.702, 1.345, 7.402], [-1.901, -4.031, 7.402], [-5.702, -9.408, 7.402], [-9.504, -4.031, 7.402], [-5.702, -2.688, 9.35], [-5.702, 2.688, 9.35], [-1.901, -2.688, 9.35], [-5.702, -8.064, 9.35], [-9.504, -2.688, 9.35], [-7.603, -4.032, 9.35], [-7.603, 1.344, 9.35], [-3.802, -4.032, 9.35], [-3.802, 1.344, 9.35], [-3.802, -9.408, 9.35], [-7.603, -1.344, 9.35], [-7.603, 4.032, 9.35], [-3.802, -1.344, 9.35], [-7.603, -6.72, 9.35], [-3.802, -6.72, 9.35], [-7.602, -5.372, 11.217], [-7.604, -0.011, 11.278], [-3.785, -5.382, 11.215], [-3.807, 0.01, 11.219], [-0.003, -0.013, 11.226], [-5.696, -1.365, 11.286], [-5.696, 4.031, 11.261], [-1.917, -1.329, 11.236], [-5.691, -6.714, 11.252], [-9.504, -1.357, 11.269], [-5.682, -4.056, 11.232], [-5.706, 1.341, 11.263], [-1.898, -4.014, 11.273], [-5.7, -9.395, 11.261], [-9.513, -4.045, 11.246], [-5.671, -2.78, 13.075], [-5.642, 2.685, 13.078], [-1.926, -2.618, 13.074], [-5.68, -8.03, 13.113], [-9.559, -2.723, 13.081], [-7.632, -4.049, 13.147], [-7.607, 1.394, 13.178], [-3.739, -4.072, 13.17], [-3.793, 1.32, 13.156], [-3.824, -9.441, 13.142], [-7.603, -1.419, 13.186], [-7.563, 4.035, 13.177], [-3.85, -1.306, 13.166], [-7.586, -6.702, 13.137], [-3.759, -6.66, 13.178], [-12.298, 4.826, 15.836], [-12.972, -1.422, 15.662], [-9.731, 3.144, 15.689], [-10.263, -3.094, 15.745], [-14.963, 6.64, 15.903], [-15.504, 0.271, 15.718], [-12.941, 1.85, 15.673], [-9.649, 6.456, 15.451], [-10.366, 0.132, 15.853], [-7.113, 4.673, 15.831], [-15.296, 3.769, 15.951], [-12.374, 8.016, 15.81], [-15.145, 3.515, 18.927], [-12.0, 7.999, 18.851], [-12.629, 1.729, 18.788], [-9.466, 6.245, 18.816], [-10.108, -0.054, 18.887], [-6.927, 4.444, 18.87], [-12.514, 5.027, 18.885], [-13.146, -1.277, 18.803], [-10.004, 3.254, 18.795], [-10.606, -3.042, 18.834], [-7.491, 1.453, 18.906], [-15.674, 0.526, 18.832], [-12.092, 4.718, 21.871], [-12.726, -1.554, 21.871], [-9.558, 2.926, 21.871], [-10.191, -3.346, 21.871], [-14.626, 6.51, 21.871], [-15.26, 0.238, 21.871], [-13.042, 2.03, 21.871], [-9.874, 6.51, 21.871], [-10.508, 0.238, 21.871], [-7.34, 4.718, 21.871], [-15.577, 3.822, 21.871], [-12.409, 8.302, 21.871], [-14.943, 3.374, 24.805], [-11.775, 7.854, 24.805], [-12.409, 1.582, 24.805], [-9.241, 6.062, 24.805], [-9.874, -0.21, 24.805], [-6.706, 4.27, 24.805], [-12.726, 5.166, 24.805], [-13.359, -1.106, 24.805], [-10.191, 3.374, 24.805], [-10.825, -2.898, 24.805], [-7.657, 1.582, 24.805], [-15.894, 0.686, 24.805]]}, "work_of_adhesion_is_capped": "The calculated work to part is larger than the metal's own work of cohesion, so the work of adhesion is the latter. The work to part is the interface's, and a margin of under about 0.1 J/m² doesn't settle which would break first.", "run_times": ["search of a film's placings with PET-MAD (123 atoms): 83 s on 16 vCPUs (AMD EPYC).", "r²SCAN+rVV10 relaxation of a slab, 5 runs (48 to 123 atoms): 55 to 724 s each on 16 vCPUs (AMD EPYC, Intel Xeon)."]}